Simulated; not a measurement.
{"formula": "Y2IrIn", "space_group": "P4/mmm", "property": "electric field gradients and quadrupole couplings", "method": {"name": "r²SCAN", "program": "dft", "known_error": "These runs use's own PAW data, which differ from the ground state's."}, "notes": ["The gradients are for atoms at rest. Vzz is the tensor's principal value of largest size. A coupling is the size of eQVzz/h, for the isotope's tabulated quadrupole moment Q (Stone, IAEA, INDC(NDS)-0833, 2021).", "Spin–orbit coupling is left out, which can move the gradients at and beside Ir and In. In our tests it moved some heavy elements' by next to nothing, and Bi's in Bi₂Se₃ by over half."], "caution": "Some of these results are doubtful; see the notes after them.", "values": {"sites": {"Y": {"Vzz_1e21_V_per_m2": 0.34, "asymmetry": 0.0}, "Ir": {"Vzz_1e21_V_per_m2": 8.11, "asymmetry": 0.0, "Vzz_axis": "along c", "isotope": "191Ir", "quadrupole_coupling_size_MHz": 160, "highest_NQR_line_MHz": 80.0}, "In": {"Vzz_1e21_V_per_m2": -7.99, "asymmetry": 0.0, "isotope": "115In", "quadrupole_coupling_size_MHz": 149, "highest_NQR_line_MHz": 24.9}}}, "structure": {"cell": {"a": 3.427, "c": 7.992}, "sites": [["Y", "2g", 0, 0, 0.211], ["Ir", "1c", 0.5, 0.5, 0], ["In", "1d", 0.5, 0.5, 0.5]], "relaxed_in": "r²SCAN", "starting_structure": "a calculated one from the Alexandria database"}, "ground_state": {"method": "r²SCAN", "program": "dft", "energy_above_hull_meV_per_atom": 43, "magnetic_order": "none"}, "notes_on_the_results": {"notes": ["By Löwdin's projections in the DFT code, Ir's d orbitals hold 8.12 electrons, and dxy + dx²−y² − (dxz + dyz)/2 − dz² is −0.04, with z along the axis of Vzz. These counts move charge from anions to cations, so they compare only between sites with like neighbours, and to about 0.03 electron. A positive imbalance makes Vzz more positive, but uneven p orbitals, which aren't counted, often outweigh it.", "The gradient at Ir is less sure than the known error says.", "At Y and In, a coarser mesh of k-points may change the gradient by up to a quarter, or by 0.04 × 10²¹ V/m² where it is small."]}, "run_times": {"this_property": ["r²SCAN single point with electric field gradients (4 atoms, 10,580 k-points): 1.9 min on 4 vCPUs (Intel Xeon).", "r²SCAN single point with electric field gradients on a coarser k-mesh as a check (4 atoms, 4,046 k-points): 37 s on 4 vCPUs (Intel Xeon).", "r²SCAN single point (4 atoms, 2,250 k-points): 11 s on 4 vCPUs (AMD EPYC).", "Together these used 11 vCPU-minutes."]}}